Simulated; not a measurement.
{"what": "One H atom of 25 eV hits bare W(110), along the normal, as an ion from a plasma would", "aimed_at": "point 1 of an evenly scattered sequence", "series": "Other records change one of the energy, the projectile, the angle, the aim and the surface.", "method": "Born–Oppenheimer dynamics on r²SCAN forces from plane-wave PAW DFT in VASP, at a cutoff of 400 eV, with the PAW files W_sv_GW and H_GW, the Γ point, Gaussian smearing of 0.2 eV and no dipole correction. Our script moved the atoms by velocity Verlet, with a varying time step. The slab was relaxed in r²SCAN, to forces of 0.03 eV/Å, and starts at rest, with no thermal or zero-point motion. The H arrives as a neutral atom with 25 eV far from the surface, and stands for an ion that has been neutralised on its way in. It starts 1.0 Å beyond a bond's length, without spin, which the metal would soon quench, and at the speed that gives the total energy of the spin-polarised atom far away. The atoms at the slab's back are on weak springs, with friction and a mass of at least 16 daltons, so that they take up the shock as a deep solid would. Atoms over 5.4 Å to the side of the first contact have a weaker friction, which takes up what would have spread sideways, unless the projectile has touched them or they're off their sites. Spin-polarised states are tried as atoms come loose, but only for H and for those with two or more unpaired electrons when free, and not always for fast ones, which can be taken out from 1 Å beyond a bond's length. If a trial's state is lower, and the atom or group that gains the moment is loose, that gets the difference back as motion, having been pulled back by too high a state. Otherwise the difference is lost. Whatever comes clear of the slab is taken out of the cell, and its energy is corrected for the rest of its way by calculating it and the slab apart. The run ends 60 fs after the last atom had 1 eV or was on its way out, or at a limit of time or steps. It goes on for up to 510 fs after the hardest collision while a halogen, or a projectile heavier than He, is driven in and most of the energy is potential, since it may then rebound. If a bond has changed, an atom other than H is over 2 Å from its place, or the slab has gained or lost an atom, it's then relaxed with its back held, which is a sudden quench.", "surface": "The slab was cut from the bulk crystal, with 5 atomic layers. The lowest 2 are held at the bulk's places. For this impact it was repeated sideways, to 2.17 times the area. The cell is W₁₃₀, over 184 Å², and 8.9 Å thick. Here only 26 atoms count as its back, and the rest are free.", "known_errors": "This is one trajectory, and no yield or mean. The first collision changes smoothly with the aim and the energy, but what leaves and what damage stays can change wholly with a shift of a few tenths of an Å, as a real surface's vibrations would bring. The surface is undamaged, where one under a plasma is soon disordered. The electrons stay in their ground state, so an ion's neutralisation energy and any heating of the electrons are left out. Along the part of its path that lies no more than 1 Å outside the slab, Lindhard and Scharff's formula puts the projectile's loss to them at 10.7 eV (43% of its energy), which is only a rough guide for so slow an atom. For H on a metal the loss to the electrons may well be larger than the loss to the atoms that is calculated here: in simulations with electronic friction, H of 2.76 eV on W(110) gave the atoms only 3 to 16% of its mean loss (Martin-Barrios et al., Phys. Chem. Chem. Phys. 24, 20813 (2022)). The usual cells' sizes and frictions were tested with the learned potential NEP89 and a ZBL repulsion, on 780 impacts of Ar at 25 to 75 eV on 13 surfaces, against cells of about 800 to 1,500 atoms, which for the amorphous ones were wider but no deeper. The projectile's fate was the same in 97%, and the energy that it kept differed by a mean 0.4% of the impact's. Where either cell lost an atom off its top, both lost as many in about 70%. The counts of broken bonds differed by 28% of their mean. This sort of impact hasn't been checked against measurements.", "doubts": ["Some of these results are doubtful; see the notes after them."], "depths": "Depths count down from the host's top, which is the highest atom of its own elements in the slab at rest, outside any loose molecule, and are negative above that. Bonds are judged by distance.", "first_atoms_near_the_line_of_flight_in_r²SCAN": [{"atom": "W", "depth_Å": 0.0, "off_the_line_by_Å": 0.87, "bonded_to": "10 W", "its_shortest_bond_Å": 2.67, "Bader_charge_e": -0.06}, {"atom": "W", "depth_Å": 2.15, "off_the_line_by_Å": 0.84, "bonded_to": "14 W", "its_shortest_bond_Å": 2.67, "Bader_charge_e": 0.05}, {"atom": "W", "depth_Å": 4.4, "off_the_line_by_Å": 0.87, "bonded_to": "14 W", "its_shortest_bond_Å": 2.74, "Bader_charge_e": 0.01}, {"atom": "W", "depth_Å": 6.64, "off_the_line_by_Å": 0.84, "bonded_to": "14 W", "its_shortest_bond_Å": 2.67, "Bader_charge_e": 0.05}], "outcome_in_r²SCAN": "The H is reflected, and keeps 22.91 eV (91.6% of its energy). Nothing else leaves within 56 fs. No bond is left broken or new.", "the_trajectory_in_r²SCAN": {"fs": 56, "steps": 400, "the_projectile's_greatest_depth_Å": 6.05, "its_closest_approaches_Å": {"W": 0.86}, "what_came_clear": [{"what": "H", "through": "the top", "clear_after_fs": 56, "kinetic_energy_far_away_eV": 22.91, "degrees_from_the_normal": 51, "turned_by_degrees": 129, "cost_of_the_rest_of_its_way_when_taken_out_eV": 0.45}], "greatest_kinetic_energy_of_one_of_the_slab's_atoms_eV": {"W": {"in_the_trajectory": 0.45, "from_a_head-on_collision_of_two_free_atoms": 0.54}}, "where_the_energy_is_at_the_end_eV": {"the_motion_of_all_that_left": 22.91, "the_motion_of_all_that_stayed": 0.84, "potential_energy": 1.07, "taken_up_by_friction": 0.01, "lost_by_the_total's_error": 0.16}, "some_steps": {"columns": ["fs", "the projectile's depth, Å", "its kinetic energy, eV", "its nearest atom, Å", "the slab's kinetic energy, eV", "the potential energy, eV"], "rows": [[0.1, -2.71, 25.57, "W 2.85", 0.0, -0.57], [1.0, -2.08, 26.74, "W 2.25", 0.0, -1.73], [1.9, -1.45, 27.35, "W 1.69", 0.0, -2.35], [2.8, -0.82, 23.07, "W 1.21", 0.0, 1.93], [3.8, -0.24, 20.05, "W 1.10", 0.05, 4.92], [4.7, 0.22, 26.02, "W 1.53", 0.09, -1.11], [5.6, 0.66, 25.82, "W 1.61", 0.09, -0.9], [6.5, 1.09, 25.66, "W 1.58", 0.09, -0.75], [18.3, 6.03, 23.33, "W 1.34", 0.5, 1.13], [31.6, 0.91, 21.5, "W 1.25", 0.98, 2.4], [37.7, 1.94, 3.18, "W 0.86", 1.0, 20.91], [43.8, 1.07, 20.79, "W 1.32", 1.15, 2.93], [55.2, -2.63, 23.65, "W 2.76", 0.86, 0.32]]}}, "the_hardest_collision": {"about": "The step with the greatest force on the projectile, before anything had left. Its potential energy counts from the slab at rest and the projectile far away, and is a single point in each method on r²SCAN's structures. ", "fs": 37.7, "depth_Å": 1.94, "nearest_atom": "W", "distance_Å": 0.86, "r²SCAN_force_eV_per_Å": 96.2, "the_projectile's_kinetic_energy_eV": 3.18, "potential_energy_eV": {"r²SCAN": 20.91, "r²SCAN+rVV10": 20.89, "PBEsol": 20.68, "RPBE": 21.22}, "the_methods'_spread": "0.54 eV, which is 2% of the impact's energy"}, "tests": [{"test": "The whole impact again in r²SCAN, with time steps half as long", "outcome": "The H is reflected, and keeps 23.35 eV (93.4% of its energy). Nothing else leaves within 57 fs. No bond is left broken or new.", "the_projectile's_greatest_depth_Å": 6.05, "the_fastest_recoil_eV": 0.34}], "starting_structure": {"about": "36 atoms at and beneath the first contact, relaxed in r²SCAN. All places are in Cartesian Å, with x and y from the aim, and z from the host's top. The line of flight crosses x = y = 0 at z = 2.00.", "cell": [[8.579, -10.784, 0.0], [13.821, 4.044, 0.0], [0.0, 0.0, 22.9]], "atoms": ["W -0.59 -0.64 0.00", "W -0.11 2.05 0.00", "W 2.27 0.71 0.00", "W 1.80 -1.99 0.00", "W -2.97 0.70 0.00", "W -1.06 -3.34 0.00", "W -3.45 -1.99 0.00", "W -2.49 3.40 0.00", "W 2.75 3.40 0.00", "W 4.66 -0.64 0.00", "W 0.37 4.75 0.00", "W 1.32 -4.69 0.00", "W 4.18 -3.34 0.00", "W 5.13 2.05 0.00", "W -5.35 2.05 0.00", "W 0.84 0.03 -2.15", "W -1.54 1.38 -2.15", "W -2.02 -1.32 -2.15", "W 0.37 -2.67 -2.15", "W 1.32 2.73 -2.15", "W 3.23 -1.32 -2.15", "W 3.70 1.38 -2.15", "W -1.06 4.07 -2.15", "W -4.40 0.03 -2.15", "W -2.49 -4.01 -2.15", "W -3.92 2.73 -2.15", "W 2.75 -4.01 -2.15", "W -0.11 -5.36 -2.15", "W -4.88 -2.67 -2.15", "W -0.59 -0.64 -4.40", "W -0.11 2.05 -4.40", "W 2.27 0.70 -4.40", "W 1.80 -1.99 -4.40", "W -2.97 0.70 -4.40", "W -1.06 -3.34 -4.40", "W -3.45 -1.99 -4.40"]}, "notes_on_the_results": {"doubts": ["The run reached its limit of steps at 56 fs, so more might yet have happened."]}, "run_times": ["r²SCAN relaxation in VASP, 2 runs (130 atoms): 6,508 to 8,967 s each on 32 vCPUs (AMD EPYC).", "single points of a free atom or molecule in VASP, in several spin states (r²SCAN) (1 atoms): 30 s on 16 vCPUs (AMD EPYC).", "a leg of a r²SCAN trajectory in VASP, 13 runs (131 atoms): 3,772 to 12,251 s each on 32 vCPUs (AMD EPYC, Intel Xeon).", "single points in VASP (r²SCAN, r²SCAN+rVV10, PBEsol, RPBE), 2 runs (130 to 131 atoms): 1,585 to 2,075 s each on 32 vCPUs (AMD EPYC, Intel Xeon).", "single points of a free atom or molecule in VASP, in several spin states (r²SCAN, r²SCAN+rVV10, PBEsol, RPBE) (1 atoms): 65 s on 16 vCPUs (AMD EPYC).", "r²SCAN single point in VASP, with Bader's charges by critic2 (130 atoms): 938 s on 32 vCPUs (AMD EPYC)."]}